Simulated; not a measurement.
{"series": "the dangling bond left at site 170 in a stack of Si₃N₄ on the polar faces of Al₀.₂₅Ga₀.₇₅N, and in stacks of the same bonding, by the channel's share of Al", "what_changes": "the channel's share of Al", "about": "These values are gathered from the members' own records, and the series may have further members that aren't given here. A pair of members is compared in the methods that have both. The methods disagree on it if two put it in opposite orders, each by more than any stated margin, and it's otherwise too close to tell if one is within that margin. Signs are counted likewise. A percentage is null where the mean size is within the margin. Agreement between methods doesn't show that they're right.", "quantities": [{"quantity": "the level +1/0, in eV over the valence edge that each member names", "methods_and_checks": ["Plane-wave PAW DFT, with waves that fade out about a cutoff of 510 eV and end at 561, the one k-point (¼, ¼, ¼) and 0.01 eV of Gaussian smearing. The meta-GGA r²SCAN and the screened hybrid HSE06 each relaxed all the atoms, at a fixed lattice. Each cell is a periodic stack of 200 to 350 atoms or so, and a charge's images are corrected for in a model of layered dielectrics. Each charge has the lowest form that a search found near that site with the charge kept at the defect. Where a level lies outside the stack's gap, one of its charges is only metastable, and may lie several eV over a form that gives its carrier to the bands. A layer's band edges are calculated apart, in the same functional on a k-mesh, and lined up by the potential at its inner atoms. They are the bulk material's, and lack a thin layer's confinement, though a monolayer's are those of the lone sheet. A crystal's have r²SCAN's shift from spin–orbit coupling, which nothing else has, and a glass's lie in the tails of its bands. Against 10 measured levels of dangling bonds at Si and SiC under SiO₂, HSE06 was 0.58 eV off on average (28% of the gap). That failed our check, as it did no better between like cases than predicting no change. On Si its +1/0 levels were on average 0.31 eV too low (28%), and its 0/−1 levels 0.13 eV too high (12%). On SiC those of a C adatom over a second-layer C, which may not be the measured centre, were 2.01 eV too high (62%). On the hollow site, which was tried afterwards, its +1/0 level was 0.43 eV too low (13%), and its 0/−1 level 0.92 eV too high (28%). Against 46 measured levels of main-group defects in bulk crystals, placed in the middle of such stacks' channels, HSE06 gave a value for 43, and was 0.13 eV off on average (7% of the gap). That missed our marks, but beat predicting no change between like cases. Against 24 measured levels of transition metals placed likewise, HSE06 was 0.18 eV off on average (13% of the gap). That passed our check. Against 9 measured levels in insulators, which are less surely assigned, HSE06 gave a value for 7, and was 0.54 eV off on average (8% of the insulator's calculated gap), mostly too low. That missed our marks, but beat predicting no change between like cases. Against 36 measured valence offsets at insulators, HSE06 was 0.73 eV off on average (36% of their size), mostly too low. That missed our marks, but beat predicting no change between like cases. HSE06's isotropic hyperfine couplings were a median of 22% from 9 measured ones. That missed our marks, but beat predicting no change between like cases."], "members": [{"member": "0%: a dangling bond on N, backed by two Si, 3.3 Å into the amorphous Si₃N₄ from interface 1, the Ga face, (0001), of GaN under Si₃N₄ (at H170), from the valence edge of GaN", "note": "In HSE06's charge −1 every held start rebonded, so that the defect left the site at which it was made, or spread into the glass. A level to a charge that stayed includes that rearrangement, which needn't be undone when the carrier returns. In charge −1 the atoms ended in different forms in HSE06 and r²SCAN, so part of their difference is one of structure.", "HSE06": 0.15, "HISS": 0.32, "TASK": -0.61}, {"member": "25%: a dangling bond on N, backed by two Si, 3.3 Å into the amorphous Si₃N₄ from interface 1, the metal face, (0001), of Al₀.₂₅Ga₀.₇₅N under Si₃N₄ (at H170), from the valence edge of Al₀.₂₅Ga₀.₇₅N", "note": "In HSE06's charge −1 every held start rebonded, so that the defect left the site at which it was made, or spread into the glass. A level to a charge that stayed includes that rearrangement, which needn't be undone when the carrier returns.", "HSE06": 0.29, "HISS": 0.49, "TASK": -0.43}], "agreement": {"margin": 0.05, "HISS against HSE06": {"on_each_member's_sign": {"agree": 2, "disagree": 0}, "on_each_pair's_order": {"agree": 1, "disagree": 0}, "mean_difference": 0.185, "mean_absolute_difference_as_percent_of_the_mean_size": 84.1, "mean_absolute_difference_in_changes_between_members_as_percent_of_their_mean_size": 21.4}, "TASK against HSE06": {"on_each_member's_sign": {"agree": 0, "disagree": 2}, "on_each_pair's_order": {"agree": 1, "disagree": 0}, "mean_difference": -0.74, "mean_absolute_difference_as_percent_of_the_mean_size": 336.4, "mean_absolute_difference_in_changes_between_members_as_percent_of_their_mean_size": 28.6}}}, {"quantity": "the level 0/−1, in eV over the valence edge that each member names", "methods_and_checks": ["Plane-wave PAW DFT, with waves that fade out about a cutoff of 510 eV and end at 561, the one k-point (¼, ¼, ¼) and 0.01 eV of Gaussian smearing. The meta-GGA r²SCAN and the screened hybrid HSE06 each relaxed all the atoms, at a fixed lattice. Each cell is a periodic stack of 200 to 350 atoms or so, and a charge's images are corrected for in a model of layered dielectrics. Each charge has the lowest form that a search found near that site with the charge kept at the defect. Where a level lies outside the stack's gap, one of its charges is only metastable, and may lie several eV over a form that gives its carrier to the bands. A layer's band edges are calculated apart, in the same functional on a k-mesh, and lined up by the potential at its inner atoms. They are the bulk material's, and lack a thin layer's confinement, though a monolayer's are those of the lone sheet. A crystal's have r²SCAN's shift from spin–orbit coupling, which nothing else has, and a glass's lie in the tails of its bands. Against 10 measured levels of dangling bonds at Si and SiC under SiO₂, HSE06 was 0.58 eV off on average (28% of the gap). That failed our check, as it did no better between like cases than predicting no change. On Si its +1/0 levels were on average 0.31 eV too low (28%), and its 0/−1 levels 0.13 eV too high (12%). On SiC those of a C adatom over a second-layer C, which may not be the measured centre, were 2.01 eV too high (62%). On the hollow site, which was tried afterwards, its +1/0 level was 0.43 eV too low (13%), and its 0/−1 level 0.92 eV too high (28%). Against 46 measured levels of main-group defects in bulk crystals, placed in the middle of such stacks' channels, HSE06 gave a value for 43, and was 0.13 eV off on average (7% of the gap). That missed our marks, but beat predicting no change between like cases. Against 24 measured levels of transition metals placed likewise, HSE06 was 0.18 eV off on average (13% of the gap). That passed our check. Against 9 measured levels in insulators, which are less surely assigned, HSE06 gave a value for 7, and was 0.54 eV off on average (8% of the insulator's calculated gap), mostly too low. That missed our marks, but beat predicting no change between like cases. Against 36 measured valence offsets at insulators, HSE06 was 0.73 eV off on average (36% of their size), mostly too low. That missed our marks, but beat predicting no change between like cases. HSE06's isotropic hyperfine couplings were a median of 22% from 9 measured ones. That missed our marks, but beat predicting no change between like cases."], "members": [{"member": "0%: a dangling bond on N, backed by two Si, 3.3 Å into the amorphous Si₃N₄ from interface 1, the Ga face, (0001), of GaN under Si₃N₄ (at H170), from the valence edge of GaN", "note": "In HSE06's charge −1 every held start rebonded, so that the defect left the site at which it was made, or spread into the glass. A level to a charge that stayed includes that rearrangement, which needn't be undone when the carrier returns. In charge −1 the atoms ended in different forms in HSE06 and r²SCAN, so part of their difference is one of structure.", "HSE06": 0.7, "HISS": 1.04, "TASK": 0.07, "r²SCAN": 1.08}, {"member": "25%: a dangling bond on N, backed by two Si, 3.3 Å into the amorphous Si₃N₄ from interface 1, the metal face, (0001), of Al₀.₂₅Ga₀.₇₅N under Si₃N₄ (at H170), from the valence edge of Al₀.₂₅Ga₀.₇₅N", "note": "In HSE06's charge −1 every held start rebonded, so that the defect left the site at which it was made, or spread into the glass. A level to a charge that stayed includes that rearrangement, which needn't be undone when the carrier returns.", "HSE06": 0.91, "HISS": 1.28, "TASK": 0.29, "r²SCAN": 0.44}], "agreement": {"margin": 0.05, "HISS against HSE06": {"on_each_member's_sign": {"agree": 2, "disagree": 0}, "on_each_pair's_order": {"agree": 1, "disagree": 0}, "mean_difference": 0.355, "mean_absolute_difference_as_percent_of_the_mean_size": 44.1, "mean_absolute_difference_in_changes_between_members_as_percent_of_their_mean_size": 14.3}, "TASK against HSE06": {"on_each_member's_sign": {"agree": 2, "disagree": 0}, "on_each_pair's_order": {"agree": 1, "disagree": 0}, "mean_difference": -0.625, "mean_absolute_difference_as_percent_of_the_mean_size": 77.6, "mean_absolute_difference_in_changes_between_members_as_percent_of_their_mean_size": 4.8}, "r²SCAN against HSE06": {"on_each_member's_sign": {"agree": 2, "disagree": 0}, "on_each_pair's_order": {"agree": 0, "disagree": 1}, "mean_difference": -0.045, "mean_absolute_difference_as_percent_of_the_mean_size": 52.8, "mean_absolute_difference_in_changes_between_members_as_percent_of_their_mean_size": 404.8}}}, {"quantity": "the formation energy of charge +1, in eV, from the site with its H, with atoms exchanged with their elements and the Fermi level at the valence edge that each member names", "methods_and_checks": ["Plane-wave PAW DFT, with waves that fade out about a cutoff of 510 eV and end at 561, the one k-point (¼, ¼, ¼) and 0.01 eV of Gaussian smearing. The meta-GGA r²SCAN and the screened hybrid HSE06 each relaxed all the atoms, at a fixed lattice. Each cell is a periodic stack of 200 to 350 atoms or so, and a charge's images are corrected for in a model of layered dielectrics. Each charge has the lowest form that a search found near that site with the charge kept at the defect. Where a level lies outside the stack's gap, one of its charges is only metastable, and may lie several eV over a form that gives its carrier to the bands. A layer's band edges are calculated apart, in the same functional on a k-mesh, and lined up by the potential at its inner atoms. They are the bulk material's, and lack a thin layer's confinement, though a monolayer's are those of the lone sheet. A crystal's have r²SCAN's shift from spin–orbit coupling, which nothing else has, and a glass's lie in the tails of its bands. Against 10 measured levels of dangling bonds at Si and SiC under SiO₂, HSE06 was 0.58 eV off on average (28% of the gap). That failed our check, as it did no better between like cases than predicting no change. On Si its +1/0 levels were on average 0.31 eV too low (28%), and its 0/−1 levels 0.13 eV too high (12%). On SiC those of a C adatom over a second-layer C, which may not be the measured centre, were 2.01 eV too high (62%). On the hollow site, which was tried afterwards, its +1/0 level was 0.43 eV too low (13%), and its 0/−1 level 0.92 eV too high (28%). Against 46 measured levels of main-group defects in bulk crystals, placed in the middle of such stacks' channels, HSE06 gave a value for 43, and was 0.13 eV off on average (7% of the gap). That missed our marks, but beat predicting no change between like cases. Against 24 measured levels of transition metals placed likewise, HSE06 was 0.18 eV off on average (13% of the gap). That passed our check. Against 9 measured levels in insulators, which are less surely assigned, HSE06 gave a value for 7, and was 0.54 eV off on average (8% of the insulator's calculated gap), mostly too low. That missed our marks, but beat predicting no change between like cases. Against 36 measured valence offsets at insulators, HSE06 was 0.73 eV off on average (36% of their size), mostly too low. That missed our marks, but beat predicting no change between like cases. HSE06's isotropic hyperfine couplings were a median of 22% from 9 measured ones. That missed our marks, but beat predicting no change between like cases."], "members": [{"member": "0%: a dangling bond on N, backed by two Si, 3.3 Å into the amorphous Si₃N₄ from interface 1, the Ga face, (0001), of GaN under Si₃N₄ (at H170), from the valence edge of GaN", "note": "In HSE06's charge −1 every held start rebonded, so that the defect left the site at which it was made, or spread into the glass. A level to a charge that stayed includes that rearrangement, which needn't be undone when the carrier returns. In charge −1 the atoms ended in different forms in HSE06 and r²SCAN, so part of their difference is one of structure.", "HSE06": 2.37, "HISS": 2.28}, {"member": "25%: a dangling bond on N, backed by two Si, 3.3 Å into the amorphous Si₃N₄ from interface 1, the metal face, (0001), of Al₀.₂₅Ga₀.₇₅N under Si₃N₄ (at H170), from the valence edge of Al₀.₂₅Ga₀.₇₅N", "note": "In HSE06's charge −1 every held start rebonded, so that the defect left the site at which it was made, or spread into the glass. A level to a charge that stayed includes that rearrangement, which needn't be undone when the carrier returns.", "HSE06": 2.24, "HISS": 2.11}], "agreement": {"margin": 0.05, "HISS against HSE06": {"on_each_member's_sign": {"agree": 2, "disagree": 0}, "on_each_pair's_order": {"agree": 1, "disagree": 0}, "mean_difference": -0.11, "mean_absolute_difference_as_percent_of_the_mean_size": 4.8, "mean_absolute_difference_in_changes_between_members_as_percent_of_their_mean_size": 30.8}}}, {"quantity": "the formation energy of charge 0, in eV, from the site with its H, with atoms exchanged with their elements", "methods_and_checks": ["Plane-wave PAW DFT, with waves that fade out about a cutoff of 510 eV and end at 561, the one k-point (¼, ¼, ¼) and 0.01 eV of Gaussian smearing. The meta-GGA r²SCAN and the screened hybrid HSE06 each relaxed all the atoms, at a fixed lattice. Each cell is a periodic stack of 200 to 350 atoms or so, and a charge's images are corrected for in a model of layered dielectrics. Each charge has the lowest form that a search found near that site with the charge kept at the defect. Where a level lies outside the stack's gap, one of its charges is only metastable, and may lie several eV over a form that gives its carrier to the bands. A layer's band edges are calculated apart, in the same functional on a k-mesh, and lined up by the potential at its inner atoms. They are the bulk material's, and lack a thin layer's confinement, though a monolayer's are those of the lone sheet. A crystal's have r²SCAN's shift from spin–orbit coupling, which nothing else has, and a glass's lie in the tails of its bands. Against 10 measured levels of dangling bonds at Si and SiC under SiO₂, HSE06 was 0.58 eV off on average (28% of the gap). That failed our check, as it did no better between like cases than predicting no change. On Si its +1/0 levels were on average 0.31 eV too low (28%), and its 0/−1 levels 0.13 eV too high (12%). On SiC those of a C adatom over a second-layer C, which may not be the measured centre, were 2.01 eV too high (62%). On the hollow site, which was tried afterwards, its +1/0 level was 0.43 eV too low (13%), and its 0/−1 level 0.92 eV too high (28%). Against 46 measured levels of main-group defects in bulk crystals, placed in the middle of such stacks' channels, HSE06 gave a value for 43, and was 0.13 eV off on average (7% of the gap). That missed our marks, but beat predicting no change between like cases. Against 24 measured levels of transition metals placed likewise, HSE06 was 0.18 eV off on average (13% of the gap). That passed our check. Against 9 measured levels in insulators, which are less surely assigned, HSE06 gave a value for 7, and was 0.54 eV off on average (8% of the insulator's calculated gap), mostly too low. That missed our marks, but beat predicting no change between like cases. Against 36 measured valence offsets at insulators, HSE06 was 0.73 eV off on average (36% of their size), mostly too low. That missed our marks, but beat predicting no change between like cases. HSE06's isotropic hyperfine couplings were a median of 22% from 9 measured ones. That missed our marks, but beat predicting no change between like cases."], "members": [{"member": "0%: a dangling bond on N, backed by two Si, 3.3 Å into the amorphous Si₃N₄ from interface 1, the Ga face, (0001), of GaN under Si₃N₄ (at H170), from the valence edge of GaN", "note": "In HSE06's charge −1 every held start rebonded, so that the defect left the site at which it was made, or spread into the glass. A level to a charge that stayed includes that rearrangement, which needn't be undone when the carrier returns. In charge −1 the atoms ended in different forms in HSE06 and r²SCAN, so part of their difference is one of structure.", "HSE06": 2.52, "HISS": 2.6, "r²SCAN": 2.37}, {"member": "25%: a dangling bond on N, backed by two Si, 3.3 Å into the amorphous Si₃N₄ from interface 1, the metal face, (0001), of Al₀.₂₅Ga₀.₇₅N under Si₃N₄ (at H170), from the valence edge of Al₀.₂₅Ga₀.₇₅N", "note": "In HSE06's charge −1 every held start rebonded, so that the defect left the site at which it was made, or spread into the glass. A level to a charge that stayed includes that rearrangement, which needn't be undone when the carrier returns.", "HSE06": 2.53, "HISS": 2.6, "r²SCAN": 2.38}], "agreement": {"margin": 0.05, "all methods": {"on_each_member's_sign": {"agree": 2, "disagree": 0}, "on_each_pair's_order": {"agree": 0, "disagree": 0, "too_close_to_tell": 1}}, "HISS against HSE06": {"on_each_member's_sign": {"agree": 2, "disagree": 0}, "on_each_pair's_order": {"agree": 0, "disagree": 0, "too_close_to_tell": 1}, "mean_difference": 0.075, "mean_absolute_difference_as_percent_of_the_mean_size": 3.0, "mean_absolute_difference_in_changes_between_members_as_percent_of_their_mean_size": null}, "r²SCAN against HSE06": {"on_each_member's_sign": {"agree": 2, "disagree": 0}, "on_each_pair's_order": {"agree": 0, "disagree": 0, "too_close_to_tell": 1}, "mean_difference": -0.15, "mean_absolute_difference_as_percent_of_the_mean_size": 5.9, "mean_absolute_difference_in_changes_between_members_as_percent_of_their_mean_size": null}}}, {"quantity": "the formation energy of charge −1, in eV, from the site with its H, with atoms exchanged with their elements and the Fermi level at the valence edge that each member names", "methods_and_checks": ["Plane-wave PAW DFT, with waves that fade out about a cutoff of 510 eV and end at 561, the one k-point (¼, ¼, ¼) and 0.01 eV of Gaussian smearing. The meta-GGA r²SCAN and the screened hybrid HSE06 each relaxed all the atoms, at a fixed lattice. Each cell is a periodic stack of 200 to 350 atoms or so, and a charge's images are corrected for in a model of layered dielectrics. Each charge has the lowest form that a search found near that site with the charge kept at the defect. Where a level lies outside the stack's gap, one of its charges is only metastable, and may lie several eV over a form that gives its carrier to the bands. A layer's band edges are calculated apart, in the same functional on a k-mesh, and lined up by the potential at its inner atoms. They are the bulk material's, and lack a thin layer's confinement, though a monolayer's are those of the lone sheet. A crystal's have r²SCAN's shift from spin–orbit coupling, which nothing else has, and a glass's lie in the tails of its bands. Against 10 measured levels of dangling bonds at Si and SiC under SiO₂, HSE06 was 0.58 eV off on average (28% of the gap). That failed our check, as it did no better between like cases than predicting no change. On Si its +1/0 levels were on average 0.31 eV too low (28%), and its 0/−1 levels 0.13 eV too high (12%). On SiC those of a C adatom over a second-layer C, which may not be the measured centre, were 2.01 eV too high (62%). On the hollow site, which was tried afterwards, its +1/0 level was 0.43 eV too low (13%), and its 0/−1 level 0.92 eV too high (28%). Against 46 measured levels of main-group defects in bulk crystals, placed in the middle of such stacks' channels, HSE06 gave a value for 43, and was 0.13 eV off on average (7% of the gap). That missed our marks, but beat predicting no change between like cases. Against 24 measured levels of transition metals placed likewise, HSE06 was 0.18 eV off on average (13% of the gap). That passed our check. Against 9 measured levels in insulators, which are less surely assigned, HSE06 gave a value for 7, and was 0.54 eV off on average (8% of the insulator's calculated gap), mostly too low. That missed our marks, but beat predicting no change between like cases. Against 36 measured valence offsets at insulators, HSE06 was 0.73 eV off on average (36% of their size), mostly too low. That missed our marks, but beat predicting no change between like cases. HSE06's isotropic hyperfine couplings were a median of 22% from 9 measured ones. That missed our marks, but beat predicting no change between like cases."], "members": [{"member": "0%: a dangling bond on N, backed by two Si, 3.3 Å into the amorphous Si₃N₄ from interface 1, the Ga face, (0001), of GaN under Si₃N₄ (at H170), from the valence edge of GaN", "note": "In HSE06's charge −1 every held start rebonded, so that the defect left the site at which it was made, or spread into the glass. A level to a charge that stayed includes that rearrangement, which needn't be undone when the carrier returns. In charge −1 the atoms ended in different forms in HSE06 and r²SCAN, so part of their difference is one of structure.", "HSE06": 3.22, "HISS": 3.64, "r²SCAN": 3.45}, {"member": "25%: a dangling bond on N, backed by two Si, 3.3 Å into the amorphous Si₃N₄ from interface 1, the metal face, (0001), of Al₀.₂₅Ga₀.₇₅N under Si₃N₄ (at H170), from the valence edge of Al₀.₂₅Ga₀.₇₅N", "note": "In HSE06's charge −1 every held start rebonded, so that the defect left the site at which it was made, or spread into the glass. A level to a charge that stayed includes that rearrangement, which needn't be undone when the carrier returns.", "HSE06": 3.43, "HISS": 3.88, "r²SCAN": 2.82}], "agreement": {"margin": 0.05, "all methods": {"on_each_member's_sign": {"agree": 2, "disagree": 0}, "on_each_pair's_order": {"agree": 0, "disagree": 1}}, "HISS against HSE06": {"on_each_member's_sign": {"agree": 2, "disagree": 0}, "on_each_pair's_order": {"agree": 1, "disagree": 0}, "mean_difference": 0.435, "mean_absolute_difference_as_percent_of_the_mean_size": 13.1, "mean_absolute_difference_in_changes_between_members_as_percent_of_their_mean_size": 14.3}, "r²SCAN against HSE06": {"on_each_member's_sign": {"agree": 2, "disagree": 0}, "on_each_pair's_order": {"agree": 0, "disagree": 1}, "mean_difference": -0.19, "mean_absolute_difference_as_percent_of_the_mean_size": 12.6, "mean_absolute_difference_in_changes_between_members_as_percent_of_their_mean_size": 400.0}}}]}